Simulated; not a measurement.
{"formula": "Bi4GeTe7", "space_group": "P-3m1", "property": "relaxed structure and ground state", "method": {"name": "OFR2", "program": "VASP 6.6.1", "in_general": "The crystal is relaxed with density functional theory in VASP, a plane-wave PAW code, using OFR2, a meta-GGA functional that takes the density's Laplacian in place of the orbitals' kinetic energy, with spin. DFT starts from a learned potential's guess (PET-MAD or PET-OMat) where that lies near the starting structure, and from the starting structure too where the guess goes far. A few collinear magnetic orders are tried wherever a moment survives, and the relaxation keeps the starting symmetry unless such an order lowers it. All this is at 0 K, for perfectly ordered crystals, without zero-point energy, spin–orbit coupling, a Hubbard U or long-range dispersion forces. VASP gives the energies, forces and stresses, and our own optimiser moves the atoms and the cell, with the stress corrected for the finite cutoff. In our tests 14 of 17 magnets with up to four atoms gave a result, for 4 to 38 core-hours each, and most larger ones hadn't after three hours on 16 CPUs. Its stress missed its energy's slope by enough to move the volumes of elemental H, Mn and Fe by 4 to 5%, and its forces on Zr were noisy by up to 0.08 eV/Å. Two elements that it doesn't take here converged in it to energies that seem too low by over 0.1 eV per atom, and a compound could do the same.", "caveats": ["Spin–orbit coupling, which is left out, may narrow or close this gap. In our tests on 266 insulators with bismuth, pooled over methods from PBE and r²SCAN to hybrids and G₀W₀, it took 0.45 eV off the gap in the median, and up to 1.7.", "In our tests this functional took one or more elements, which it isn't run on, to energies that seem too low by over 0.1 eV per atom. A compound could do the same.", "The real crystal has Ge and Bi partly mixed. This is an ordered model of it."]}, "structure": {"cell": {"a": 4.34, "c": 24.232}, "sites": [["Bi", "2d", "1/3", "2/3", 0.1522], ["Bi", "2d", "1/3", "2/3", 0.4159], ["Ge", "1a", 0, 0, 0], ["Te", "1b", 0, 0, 0.5], ["Te", "2c", 0, 0, 0.2234], ["Te", "2d", "1/3", "2/3", 0.6553], ["Te", "2d", "1/3", "2/3", 0.9328]], "relaxed_in": "OFR2", "starting_structure": "a calculated one from the Materials Project", "before_relaxation": {"space_group": "P-3m1", "cell": {"a": 4.383, "c": 24.914}, "sites": [["Bi", "2d", "1/3", "2/3", 0.1505], ["Bi", "2d", "1/3", "2/3", 0.4173], ["Ge", "1a", 0, 0, 0], ["Te", "1b", 0, 0, 0.5], ["Te", "2c", 0, 0, 0.2199], ["Te", "2d", "1/3", "2/3", 0.652], ["Te", "2d", "1/3", "2/3", 0.9335]]}}, "values": {"volume_Å3_per_atom": 32.94, "density_g_per_cm3": 7.57, "formation_energy_eV_per_atom": -0.213, "band_gap_eV": 0.67, "least_direct_gap_eV": 0.67, "magnetic_order": "none"}, "notes_on_the_results": {"notes": ["Relaxed Bi₄GeTe₇: space group P-3m1, 12 atoms in the primitive cell, 32.94 Å³ per atom, 7.57 g/cm³", "Neighbours: Bi1 and Bi2 have 6 Te at 3.04 to 3.24 Å [BiTe₆ octahedron, angles 84 to 92°]. Ge has 6 Te at 2.99 Å [GeTe₆ octahedron, angles 87 to 93°]. Te1 has 6 Bi at 3.23 Å. Te2 and Te3 have 3 Bi at 3.04 Å. Te4 has 3 Ge at 2.99 Å and 3 Bi at 3.24 Å.", "The strongest bonds, judged by their lengths, form layers, and the shortest contact between those is Te–Te at 3.86 Å.", "Formation energy: −0.213 eV per atom, from rhombohedral Bi (space group R-3m), Ge (space group Fd-3m) and trigonal Te (space group P3_121).", "Magnetism: no moments survive from a start with parallel spins.", "Band gap (OFR2): 0.67 eV, direct, at A. Spin–orbit coupling, which is left out, may narrow or close this gap. In our tests on 266 insulators with bismuth, pooled over methods from PBE and r²SCAN to hybrids and G₀W₀, it took 0.45 eV off the gap in the median, and up to 1.7."]}, "run_times": {"this_calculation": ["VASP, OFR2 single point (12 atoms, 25 k-points, spin-polarised, light settings): 2.4 min on 4 vCPUs (Intel Xeon).", "The learned potential PET-OMat, finite-difference Hessian to precondition DFT's relaxation, 2 runs (12 atoms): 8 s each on 4 vCPUs.", "VASP, OFR2 relaxation, 2 runs (12 atoms): 3.8 min (98 k-points, 3 steps) and 6.4 min (27 k-points, 5 steps) on 16 vCPUs (AMD EPYC).", "VASP, OFR2 single point with band energies (12 atoms, 98 k-points, bands at 41 k-points): 3.5 min on 16 vCPUs (AMD EPYC).", "Together these used 3.8 vCPU-hours."]}}